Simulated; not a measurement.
{"step": "cyclo[CH(CH3)CH2CH2CH2CH2]* → cyclo[C(CH3)CH2CH2CH2CH2]* + H*", "face": "Pt(111)", "about": "Part of a network of reactions for the thermal atomic layer deposition of Pt on itself. The slab was cut from the crystal at rev-vdW-DF2's lattice (a = 3.954 Å), and is 6.8 Å thick, with its lowest 50% of atoms held. In rev-vdW-DF2's tests of this slab with Cl, CO and an adatom, a finer k-mesh than the energies' moved an energy of adsorption by up to 0.02 eV (1.5%), a wider cell (where the site was the same) by 0.03 eV (1.7%), and more held layers by 0.04 eV (2.7%), where the percentages are of those energies' mean size.", "method": "Plane-wave PAW DFT in our DFT code. rev-vdW-DF2 made the structures and vibrations, from starts that learned potentials proposed, and r²SCAN+rVV10, optB88-vdW and RPBE are single points on those structures. optB88-vdW is close kin to rev-vdW-DF2, so their agreement shows little, and RPBE has no dispersion, so it binds large fragments too weakly. A star marks what is adsorbed. Each fragment is alone in its cell on a clean face, where a film that grows is crowded and rough. Energies are electronic, with no zero-point energy unless they say so. The slab is Pt76, with its lowest 38 atoms held, in a cell of 1.29 nm² by 25 Å, with a dipole correction. Its k-mesh is 2×2 shifted for structures and 3×3 shifted for energies, which are extrapolated from a Gaussian smearing of 0.2 eV. Each energy had a search for lower electronic states. rev-vdW-DF2's also tested for a magnet, and the other methods have spin only where it found one. Wavenumbers are with the slab held still, so by the reduced mass the stretch of a bond to one of its atoms is too low, by up to about half where that atom is much the lighter. Reactants and products are each at their lowest found, and apart, from runs that aren't among those timed here. Free molecules and solids were relaxed in rev-vdW-DF2 too, in cells and meshes of their own, and each method has one cutoff for them and the slab. Atoms count as bonded within 1.22 times the sum of their covalent radii plus 0.1 Å, and hollows of different stacking aren't told apart.", "search": "The learned potential PET-MAD began 18 scans and 40 guesses with the bonds half made, and refined the lowest, which it also tried at 24 other places. Another learned potential climbed from 32 copies of the lowest tops. DFT tried 2 of the lowest paths, and a lower one may exist. Moves between sites and conformers are taken to be faster than the step. One calculator jumped between all these structures, which is the likely cause of any warning on its trajectory's energy.", "known_errors": ["Against 15 barriers of small molecules on Ru, Rh, Ir and NiAl, derived from measurements (three are those of functionals that match molecular beams, one of them RPBE), the mean absolute error was 0.41 eV (46% of the mean size) in rev-vdW-DF2, 0.50 (55%) in r²SCAN+rVV10, 0.35 (39%) in optB88-vdW and 0.16 (18%) in RPBE. On average rev-vdW-DF2 put the 7 from the gas 0.56 eV (77%) too low, the 5 splittings on the surface 0.29 eV (31%) too low and the 3 recombinations 0.28 eV (22%) too high. In rev-vdW-DF2, 29 differences between them of over 0.2 eV (0.87 on average) were 58% off, and 86% had the right sign. So rev-vdW-DF2 missed our pass mark (0.2 eV and 25%, with differences under 50% off and 85% right in sign). RPBE met it. Trends between faces are barely tested. No measured case had a halogen, a precursor or a large ligand, or was on Mo or a silicide.", "A random 162 steps were searched again on PET-MAD alone, about three times as hard and from another seed. In rev-vdW-DF2 its top was over 0.1 eV lower (about 14% of a typical barrier) in 24, and that much higher in 11. Only 10 of the lower ones were converged saddles that lead to the products, and those were at most 0.5 eV lower.", "As a test of the program alone, VASP made r²SCAN+rVV10 single points on the same structures for 1099 steps of smaller fragments without spin. Its barriers differed from our DFT code's by a mean 0.004 eV (0.6% of their mean size), and by at most 0.03."], "outcome": "The top is a saddle that was converged on DFT's forces, with a negative curvature along its mode. DFT relaxations from its two sides gave the structures before and after it. Those could stop at 0.05 eV/Å, so either may be a shelf and no true minimum.", "top_above_the_reactants_eV": {"rev-vdW-DF2": 0.79, "r²SCAN+rVV10": 0.71, "optB88-vdW": 0.89, "RPBE": 1.17, "range": "0.46 eV, 52% of their mean size (0.18 eV without RPBE)"}, "top_above_the_free_molecule_eV": {"rev-vdW-DF2": 0.01, "r²SCAN+rVV10": -0.26, "optB88-vdW": 0.0, "RPBE": 1.52, "range": "1.78 eV, 398% of their mean size (0.27 eV without RPBE)", "signs": "differ, but only by RPBE's"}, "reaction_energy_eV": {"rev-vdW-DF2": -0.03, "r²SCAN+rVV10": -0.23, "optB88-vdW": 0.07, "RPBE": 0.44, "range": "0.67 eV, 348% of their mean size (0.30 eV without RPBE)", "signs": "differ"}, "rates": {"about": "By transition-state theory, at kT/h over the highest in free energy of the top and the two sides, with no tunnelling, diffusion or count of equivalent paths. Where two fragments meet, a constant is per site, and is to be multiplied by both coverages. The adsorbate's atoms vibrate harmonically on a rigid slab, with imaginary modes and those under 50 cm⁻¹ raised to that, which understates the entropy of what is loosely bound.", "°C": [200, 300, 400], "forward": {"rev-vdW-DF2_zero_point_change_to_the_top_eV": -0.12, "rev-vdW-DF2_prefactor_over_the_top_at_300_°C_per_s": "1.5e+12", "log10_rate_constant_per_s": {"rev-vdW-DF2": [5.0, 6.3, 7.2], "r²SCAN+rVV10": [5.8, 7.0, 7.8], "optB88-vdW": [3.9, 5.4, 6.5], "RPBE": [1.0, 3.0, 4.4], "range": [4.8, 4.0, 3.4], "range_without_RPBE": [1.9, 1.6, 1.3]}}, "backward": {"rev-vdW-DF2_zero_point_change_to_the_top_eV": 0.02, "rev-vdW-DF2_prefactor_over_the_top_at_300_°C_per_s": "1.8e+13", "log10_rate_constant_per_s": {"rev-vdW-DF2": [4.2, 5.8, 6.9], "r²SCAN+rVV10": [2.9, 4.8, 6.1], "optB88-vdW": [4.2, 5.8, 7.0], "RPBE": [5.2, 6.7, 7.7], "range": [2.3, 1.9, 1.6], "range_without_RPBE": [1.3, 1.0, 0.9]}}, "from_the_gas": {"about": "Of an ideal gas that is trapped at every collision, and then either leaves or takes this step, on 15 sites a nm².", "collisions_per_site_and_s_at_10_Pa": [8800.0, 8000.0, 7400.0], "log10_chance_per_collision": {"rev-vdW-DF2": [-3.3, -3.5, -3.5], "r²SCAN+rVV10": [-0.6, -1.1, -1.5], "optB88-vdW": [-3.3, -3.4, -3.5], "RPBE": [-19.4, -16.7, -14.8], "range": [18.8, 15.6, 13.3], "range_without_RPBE": [2.7, 2.4, 2.0]}}}, "in_rev-vdW-DF2": {"apart": {"cyclo[CH(CH3)CH2CH2CH2CH2]*": "no bond to the slab", "cyclo[C(CH3)CH2CH2CH2CH2]*": "C to 1 Pt", "H*": "H to 3 Pt"}, "along_the_path": {"before": {"eV_against_the_top_on_the_structures_mesh": -0.81, "parting_C5–H6_Å": 1.15, "bonded": "no bond to the slab"}, "top": {"eV_against_the_top_on_the_structures_mesh": 0.0, "parting_C5–H6_Å": 1.58, "bonded": "C to 1 Pt; H to 1 Pt"}, "after": {"eV_against_the_top_on_the_structures_mesh": -0.66, "parting_C5–H6_Å": 2.57, "bonded": "C to 1 Pt; H to 3 Pt"}}, "at_the_top": {"bonds_to_the_slab_Å": {"C5–Pt(s)": [2.47], "H6–Pt(s)": [1.64]}, "own_bonds_Å": {"C1–C5": 1.51, "C5–C7": 1.54, "C7–C10": 1.53, "C10–C13": 1.55, "C5–C16": 1.53, "C13–C16": 1.54}, "bader_charge_e": 0.26, "bader_charges_e": {"C1": 0.02, "C5": -0.06, "C7": 0.03, "C10": 0.02, "C13": 0.02, "C16": 0.03}, "work_function_eV": {"clean": 5.95, "with_it": 4.95}, "d_band_centre_of_the_bonded_atoms_when_clean_eV": -2.18, "largest_move_of_a_slab_atom_Å": 0.21, "wavenumbers_cm-1": "918i 52 63 69 130 161 169 227 238 280 330 414 499 564 604 697 765 814 874 887 912 970 985 987 1027 1103 1131 1134 1157 1195 1202 1250 1251 1281 1302 1348 1392 1399 1404 1407 1412 1424 1845 2739 2747 2872 2888 2894 2913 2952 2965 2965 2983 2999", "structure_Å": "C1 0.00 0.00 2.96; H2 -1.03 -0.18 2.60; H3 -0.04 0.12 4.06; H4 0.36 0.95 2.53; C5 0.93 -1.15 2.65; H6 0.24 -1.78 1.38; C7 0.59 -2.48 3.35; H8 -0.32 -2.98 2.97; H9 0.40 -2.21 4.40; C10 1.86 -3.33 3.24; H11 1.94 -4.06 4.06; H12 1.82 -3.93 2.30; C13 3.03 -2.33 3.18; H14 3.69 -2.40 4.06; H15 3.67 -2.53 2.30; C16 2.38 -0.94 3.07; H17 2.94 -0.23 2.44; H18 2.32 -0.47 4.07; Pt(s) 1.20 -1.18 0.20"}}, "notes": ["In RPBE the reactant lies above the free molecule at this structure, so that method's rates here mean little.", "No barrier was sought between the gas and its adsorbed state."], "run_times": ["a search for a fragment's poses with the learned potential PET-MAD (94 atoms): 594 s on 16 vCPUs (AMD EPYC).", "a search for a step's saddles with the learned potential PET-MAD (94 atoms): 816 s on 16 vCPUs (AMD EPYC).", "rev-vdW-DF2 search for a saddle and its ends in our DFT code, with the learned potential PET-MAD choosing the steps (94 atoms): 2,642 s on 16 vCPUs (Intel Xeon).", "rev-vdW-DF2 relaxation of a slab in our DFT code (76 atoms): 85 s on 16 vCPUs (Intel Xeon).", "rev-vdW-DF2 single point on a slab in our DFT code, with a search for lower electronic states, 3 runs (76 to 94 atoms): 26 to 692 s each on 16 vCPUs (AMD EPYC).", "r²SCAN+rVV10 single point on a slab in our DFT code, with a search for lower electronic states, 2 runs (76 to 94 atoms): 201 to 1,115 s each on 16 vCPUs (AMD EPYC, Intel Xeon).", "optB88-vdW single point on a slab in our DFT code, with a search for lower electronic states, 2 runs (76 to 94 atoms): 80 to 106 s each on 16 vCPUs (AMD EPYC).", "RPBE single point on a slab in our DFT code, with a search for lower electronic states, 2 runs (76 to 94 atoms): 88 to 123 s each on 16 vCPUs (Intel Xeon).", "searches for saddles and their ends with a learned potential, and not DFT (94 atoms): 16 s on one shared H100.", "rev-vdW-DF2 force constants of an adsorbate by finite differences in our DFT code, 3 runs (94 atoms): 1,512 to 2,637 s each on 16 vCPUs (Intel Xeon)."]}